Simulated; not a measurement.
{"formula": "YInTe3", "space_group": "Ama2", "property": "Raman spectrum", "method": {"name": "harmonic modes at Γ, from force constants by displacements in r²SCAN+rVV10, and Born charges and Raman tensors by perturbation theory in r²SCAN, with Placzek's formula for a powder's areas at 532 nm and 300 K, off resonance", "program": "The DFT code, with our own scripts for the modes, their symmetries and their areas", "known_error": "In our tests on 40 insulators, half of 110 measured Raman lines were met within 1.4%, and nine in ten within 7%; the line of largest area was the one that is measured strongest in 8 of 10 crystals (whose spectra we took from memory), and no efficiency was set against a measured one."}, "notes": ["Strongest means of largest area. Widths aren't calculated, and a narrow line may stand taller.", "Only a few kinds of bond are examined in naming a mode's motion, so it may also stretch others.", "Wavevectors q are in the reciprocal axes of the conventional cell. After ≡ comes the shortest equivalent one.", "The values leave out spin–orbit coupling.", "The remaining notes are on the crystal's structure and ground state.", "Without spin–orbit coupling, a narrow gap in r²SCAN+rVV10 of a compound of Sb, Te, Hg or Tl can be too wide as well as too narrow.", "With spin–orbit coupling a gap in r²SCAN+rVV10 is usually too narrow, so it needn't be nearer the real one than the gap without."], "caution": "Some of these results are doubtful; see the notes after them.", "structure": {"cell": {"a": 4.418, "b": 23.582, "c": 7.241}, "sites": [["Y", "4b", 0.25, 0.1684, 0], ["In", "4b", 0.25, 0.3759, 0.0702], ["Te", "4b", 0.25, 0.0679, 0.7297], ["Te", "4b", 0.25, 0.2709, 0.2661], ["Te", "4b", 0.25, 0.3966, 0.6966]], "relaxed_in": "r²SCAN+rVV10", "starting_structure": "a calculated one from the Alexandria database"}, "values": {"lines_allowed_by_symmetry": 27, "strongest_line_cm-1": 111, "strongest_line_percent_of_area": 32, "strongest_line_efficiency_1e-9_per_cm_per_sr": 6300, "total_efficiency_1e-9_per_cm_per_sr": 20000, "lines": [{"frequency_cm-1": 27, "symmetry": "A2", "area_percent_of_strongest": null, "kinetic_energy_and_motion": "Te 67%, Y 22%"}, {"frequency_cm-1": 31, "symmetry": "B2", "area_percent_of_strongest": null, "kinetic_energy_and_motion": "Te 66%, In 29%"}, {"frequency_cm-1": 39, "symmetry": "A1", "area_percent_of_strongest": null, "kinetic_energy_and_motion": "Te 56%, In 43%"}, {"frequency_cm-1": 42, "symmetry": "B1", "area_percent_of_strongest": null, "kinetic_energy_and_motion": "Te 57%, In 31%"}, {"frequency_cm-1": 43, "symmetry": "A2", "area_percent_of_strongest": null, "kinetic_energy_and_motion": "Te 50%, In 43%"}, {"frequency_cm-1": 45, "symmetry": "B2", "area_percent_of_strongest": null, "kinetic_energy_and_motion": "Te 58%, In 25%, Y 17%"}, {"frequency_cm-1": 50, "symmetry": "A1", "area_percent_of_strongest": 21, "kinetic_energy_and_motion": "Te 83%"}, {"frequency_cm-1": 71, "symmetry": "B2", "area_percent_of_strongest": 4, "kinetic_energy_and_motion": "Te 89%"}, {"frequency_cm-1": 74, "symmetry": "A1", "area_percent_of_strongest": 54, "kinetic_energy_and_motion": "Te 62%, Y 30%"}, {"frequency_cm-1": 84, "symmetry": "B1", "area_percent_of_strongest": 23, "kinetic_energy_and_motion": "Te 98%"}, {"frequency_cm-1": 85, "symmetry": "A2", "area_percent_of_strongest": "<1", "kinetic_energy_and_motion": "Te 99%"}, {"frequency_cm-1": 101, "symmetry": "A1", "area_percent_of_strongest": 13, "kinetic_energy_and_motion": "Te 83%"}, {"frequency_cm-1": 111, "symmetry": "A1", "area_percent_of_strongest": 100, "kinetic_energy_and_motion": "Te 79%, Y 15%"}, {"frequency_cm-1": 115, "symmetry": "B2", "area_percent_of_strongest": 12, "kinetic_energy_and_motion": "Te 84%"}, {"frequency_cm-1": 126, "symmetry": "B2", "area_percent_of_strongest": 2, "kinetic_energy_and_motion": "Te 89%"}, {"frequency_cm-1": 137, "symmetry": "B1", "area_percent_of_strongest": 8, "kinetic_energy_and_motion": "Y 70%, Te 29%"}, {"frequency_cm-1": 137, "symmetry": "A2", "area_percent_of_strongest": "<1", "kinetic_energy_and_motion": "Y 70%, Te 30%"}, {"frequency_cm-1": 142, "symmetry": "B2", "area_percent_of_strongest": "<1", "kinetic_energy_and_motion": "In 37%, Te 34%, Y 29%; stretches In–Te"}, {"frequency_cm-1": 148, "symmetry": "A1", "area_percent_of_strongest": 8, "kinetic_energy_and_motion": "Te 52%, In 24%, Y 24%"}, {"frequency_cm-1": 149, "symmetry": "B1", "area_percent_of_strongest": 7, "kinetic_energy_and_motion": "Te 51%, In 49%; stretches In–Te"}, {"frequency_cm-1": 153, "symmetry": "A2", "area_percent_of_strongest": 9, "kinetic_energy_and_motion": "Te 54%, In 46%; stretches In–Te"}, {"frequency_cm-1": 157, "symmetry": "B2", "area_percent_of_strongest": 5, "kinetic_energy_and_motion": "Y 48%, Te 43%"}, {"frequency_cm-1": 158, "symmetry": "A1", "area_percent_of_strongest": 18, "kinetic_energy_and_motion": "Te 52%, Y 33%"}, {"frequency_cm-1": 183, "symmetry": "B2", "area_percent_of_strongest": 5, "kinetic_energy_and_motion": "Te 38%, Y 38%, In 24%; stretches In–Te"}, {"frequency_cm-1": 186, "symmetry": "A1", "area_percent_of_strongest": 11, "kinetic_energy_and_motion": "In 49%, Te 42%; stretches In–Te"}, {"frequency_cm-1": 187, "symmetry": "A1", "area_percent_of_strongest": 8, "kinetic_energy_and_motion": "Y 51%, Te 26%, In 23%"}, {"frequency_cm-1": 189, "symmetry": "B2", "area_percent_of_strongest": 2, "kinetic_energy_and_motion": "In 43%, Te 33%, Y 24%; stretches In–Te"}], "optical_modes_by_where_symmetry_allows_them": {"Raman": "5A2", "Raman and infrared": "9A1 + 4B1 + 9B2"}, "mean_electronic_permittivity": 7.64}, "ground_state": {"method": "r²SCAN+rVV10", "program": "dft", "energy_above_hull_meV_per_atom": 41, "magnetic_order": "none"}, "notes_on_the_results": {"notes": ["Its lines under 50 cm⁻¹ aren't counted among the strongest, in the shares or in the efficiencies. They lie close to the laser's own line, and their areas go nearly as the inverse square of an unsure frequency. As calculated, and in percent of the strongest line above 50 cm⁻¹, those areas are 7 at 27, under 1 at 31, 47 at 39, 23 at 42, 41 at 43 and 2 at 45 cm⁻¹.", "In the vibration at 111 cm⁻¹, with the largest move of an atom taken as 0.1 Å, the first-order changes of length include +0.03 to +0.13 Å for In–Te (2.75 to 2.85 Å long, and changing most at 2.85) and −0.06 to +0.02 Å for Y–Te (3.04 to 3.13 Å long, and changing most at 3.13).", "For the three strongest lines above 50 cm⁻¹, the sites with at least 15% of the kinetic energy are: Te2 (44%), Te1 (19%), Te3 (16%) and Y (15%) in the A1 line at 111 cm⁻¹; Te1 (48%) and Y (30%) in the A1 line at 74 cm⁻¹; Te2 (61%) and Te3 (37%) in the B1 line at 84 cm⁻¹. An element's sites are numbered in the structure's order.", "With a least direct gap of only 1.21 eV in r²SCAN+rVV10, the Raman strengths are rough, and in our test a gap of 1.2 eV gave ZnO the wrong strongest line. They grow fast as a gap narrows, so any error in the gap shows in them, and a laser of 2.33 eV that is near the real gap, or above it, gives other strengths, by resonance.", "Polar modes are given at their transverse frequencies, with only the Raman area that is scattered within about 15 cm⁻¹ of those. Their longitudinal and oblique waves scatter at other frequencies, up to 201 cm⁻¹, and are left out of the lines, the total and the shares.", "Its harmonic spectrum, by frozen waves, has a mode of 9i cm⁻¹ at the zone-boundary point q = (0, 0, 1) ≡ (0, 1, 0), so the crystal may distort at 0 K, and all of this is for the undistorted structure."]}, "run_times": {"this_property": ["r²SCAN+rVV10 finite-difference Γ-point phonons with their ground state (10 atoms, 60 k-points): 3.9 min on 16 vCPUs (Intel Xeon).", "r²SCAN DFPT permittivity and Born charges with their ground state (10 atoms, 60 k-points, further k-points of its own for the field's response): 7.8 min on 4 vCPUs (Intel Xeon Platinum 8488C).", "r²SCAN DFPT Raman tensors and χ⁽²⁾ with their ground state (10 atoms, 80 k-points, 539-point k-mesh for the density and further k-points of its own for the field's response): 8.0 min on 16 vCPUs (Intel Xeon).", "Together these used 3.7 vCPU-hours."]}}